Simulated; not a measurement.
{"formula": "CaGe3", "space_group": "I4/mmm", "property": "optical response and colour of a metal", "method": {"name": "r²SCAN", "program": "dft", "known_error": "In our tests on 21 metals, its reflectance near 633 nm missed the measured one by 4 percentage points in the median, but by 19 to 28 in copper, TiN and AuAl₂, and in an earlier test by 38 in VN."}, "notes": ["The spectrum is that of independent particles, without local fields or spin–orbit coupling. The free electrons' damping isn't calculated, but taken as 0.1 eV. The transitions between bands are smeared by 0.1 eV, and their lifetimes, which would smooth peaks and dips, are left out.", "A reflectance is a flat surface's at normal incidence, and the colour is that of its mirror reflection in daylight. They and ε are means over polarisations. The film is free-standing and has that mean ε, and the sunlight is AM1.5G. The sphere is far smaller than the wavelength, and a value for a range is a mean over photon energy. The dip is the lowest clear local minimum from 390 to 750 nm, and its place is only rough.", "The lowest plasmon is taken as the first energy at which ε₁ rises through zero with an ε₂ under 2, or under 5 if that zero is sharp. The strongest peak of energy loss can lie far higher. Over 8 eV ε₁ often grazes zero, so the plasmon can be many eV wide, and another zero could have counted. Its energy hasn't been tested against measurement."], "caution": "The crystal's structure or ground state is in some doubt; see the notes after the results.", "structure": {"cell": {"a": 7.673, "c": 11.296}, "sites": [["Ca", "4d", 0, 0.5, 0.25], ["Ca", "4e", 0, 0, 0.1671], ["Ge", "8i", 0.3337, 0, 0], ["Ge", "16m", 0.1822, 0.1822, 0.3862]], "relaxed_in": "r²SCAN", "starting_structure": "a calculated one from the Materials Project"}, "values": {"unscreened_plasma_energy_of_free_electrons_eV": 4.82, "least_unscreened_plasma_energy_over_polarisations_eV": 3.5, "polarisation_of_plasmon_and_onset": "across c", "lowest_plasmon_eV": 15.46, "interband_onset_eV": null, "reflectance_percent": {"450 nm": 63, "550 nm": 62, "633 nm": 69, "650 nm": 70}, "permittivity_at_633_nm": {"ε1": -13, "ε2": 19}, "dip_in_reflectance": {"wavelength_nm": 510, "reflectance_percent": 58}, "interband_ε2": {"0.5 eV": 174, "0.75 eV": 66, "1 eV": 44, "1.25 eV": 36, "1.5 eV": 27, "2 eV": 18, "3 eV": 14, "5 eV": 5.9}, "plasmonic_quality_−ε1/ε2_at_633_nm": 0.66, "colour_CIELAB": {"L*": 83, "a*": 5, "b*": 0, "C*": 5}, "sunlight_absorbed_by_an_opaque_piece_percent": 30, "daylight_through_a_10_nm_film_percent": 23, "width_of_hyperbolic_range_eV": 0.0, "absorption_of_a_small_sphere_in_water_um2_per_um3": {"400 to 700 nm": 13, "700 to 1350 nm": 3.0}, "mean_interband_ε2_from_800_to_2500_nm": 57}, "ground_state": {"method": "r²SCAN", "program": "dft", "energy_above_hull_meV_per_atom": 164, "magnetic_order": "none"}, "notes_on_the_results": {"notes": ["The free electrons' plasma energy is 4.82 eV (5.4 across c and 3.5 along c). The plasmon is given for light polarised across c, where the crystal conducts best. With the transitions between bands, the lowest plasmon lies at 15.46 eV, where that polarisation's ε₁ rises through zero and ε₂, with the free electrons' part, is 0.16.", "For light polarised across c, the ε₂ of the transitions between bands is already over 1 at 0.3 eV, the lowest energy that is looked at, so no onset is given. A clear window, in which it stays under 1 just above the plasmon, is looked for only where the plasmon lies under 5 eV.", "At 633 nm, by axis, ε is −18 + 17i across c and −2.5 + 23i along c. Depending on the polarisation, it reflects 75% across c and 58% along c, a contrast of 17 points.", "The absorption of a small sphere of it in water has no strong, clear peak between 0.5 and 5 eV, but rises to 81 μm² per μm³ by 5 eV. The sphere's plasmon needs ε₁ near −3.5 and a small ε₂.", "From 2.17 eV to 3.58 eV, ε₁ is negative for one polarisation and positive for another, and that is the widest of several such stretches. But to count as hyperbolic it has to be larger in size than ε₂ in both, and no such range is 0.05 eV wide. Within that stretch it comes nearest at 2.48 eV, where ε is −9.7 + 19i across c and 5.2 + 18i along c.", "The remaining notes are on the crystal's structure and ground state.", "Learned potentials relaxed some other structures of this formula and put them higher, and DFT didn't calculate them, so one may still be lower."]}, "run_times": {"this_property": ["r²SCAN single point with independent-particle optics (16 atoms, 200 k-points, 115 empty bands): 36 min on 4 vCPUs (AMD EPYC)."]}}